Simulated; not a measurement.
{"material": "amorphous Hf₇₆Mg₁₉La₅ oxide", "nominal_atomic_percent": {"Hf": 27.29, "La": 1.8, "Mg": 6.82, "O": 64.09}, "how_its_cells_were_made": "The learned potential PET-MAD-S 1.6 cooled 6 melts of about 102 atoms (starting temperature 4200 to 4400 K) at 93 to 97 K/ps, with its pressure corrected to DFT's, to 45% of their starting temperature, and then to 300 K in a few ps. VASP, in r²SCAN+rVV10 without spin, then relaxed each glass's atoms and volume at 0 K. Springs kept the hot anions from pairing. So fast a quench leaves more disorder than a real glass has, and the composition may really crystallise or unmix.", "cell": "Number 3 of 6. One cell's values scatter about the glass's.", "atoms_in_the_cell": {"Hf": 28, "La": 2, "Mg": 7, "O": 66}, "structure": {"method": "A learned potential's quench, last relaxed in r²SCAN+rVV10 by our DFT code.", "cubic_cell_side_angstrom": 10.803, "positions_angstrom": {"Hf": [[9.6, 7.1, 1.93], [5.49, 8.94, 10.62], [0.39, 8.34, 6.56], [1.24, 10.42, 4.19], [6.15, 6.5, 1.91], [7.74, 3.41, 2.95], [0.37, 6.03, 10.2], [8.3, 7.0, 7.73], [2.49, 3.15, 0.9], [0.13, 4.47, 2.83], [1.77, 8.96, 0.93], [6.9, 1.29, 5.21], [5.58, 2.13, 8.13], [7.86, 1.09, 0.01], [2.29, 6.75, 4.1], [8.33, 4.74, 9.95], [10.59, 1.28, 1.85], [4.55, 4.18, 3.87], [5.92, 7.21, 5.41], [7.54, 9.4, 2.49], [5.2, 5.14, 9.66], [10.08, 1.39, 5.66], [3.33, 4.94, 6.83], [10.69, 4.63, 6.83], [2.7, 7.86, 8.76], [7.55, 10.09, 7.84], [10.57, 2.16, 9.22], [2.9, 0.28, 9.58]], "La": [[3.96, 10.1, 6.17], [4.95, 1.02, 2.11]], "Mg": [[10.21, 9.26, 9.62], [2.35, 2.1, 7.1], [7.03, 4.52, 7.11], [8.74, 6.7, 4.6], [4.09, 8.9, 3.1], [3.17, 6.13, 1.14], [1.91, 2.95, 4.48]], "O": [[10.18, 2.61, 7.26], [4.15, 9.35, 9.03], [3.58, 9.91, 0.63], [1.41, 1.2, 8.56], [8.47, 2.37, 4.57], [4.84, 5.48, 5.55], [6.73, 6.02, 8.57], [9.45, 0.35, 9.54], [3.58, 3.23, 5.53], [8.92, 0.07, 1.5], [9.72, 5.39, 0.75], [2.62, 7.87, 2.35], [6.6, 3.57, 9.22], [3.32, 10.56, 3.88], [5.9, 2.5, 3.89], [6.76, 0.79, 9.12], [6.81, 5.18, 0.44], [9.25, 6.6, 9.48], [0.78, 7.18, 8.43], [6.81, 8.47, 6.73], [3.64, 1.69, 10.77], [6.49, 10.49, 0.77], [8.91, 2.8, 10.29], [0.11, 4.31, 9.24], [1.06, 10.4, 2.1], [10.77, 10.21, 5.91], [3.79, 2.99, 2.42], [4.99, 6.97, 0.11], [3.83, 1.06, 7.92], [10.68, 8.07, 0.52], [8.96, 5.32, 3.2], [4.35, 3.82, 8.22], [0.03, 3.83, 4.94], [1.69, 3.92, 7.27], [1.38, 4.9, 1.07], [0.85, 1.94, 0.19], [9.37, 8.85, 7.8], [1.56, 1.28, 5.47], [2.19, 7.13, 10.59], [6.87, 7.5, 3.75], [6.39, 4.87, 3.16], [6.99, 2.26, 1.45], [8.84, 4.81, 7.78], [9.17, 8.47, 3.36], [1.26, 2.63, 2.62], [9.95, 6.69, 6.23], [0.44, 6.49, 3.12], [1.44, 9.61, 9.81], [7.46, 6.03, 5.96], [5.96, 0.26, 6.76], [3.9, 6.34, 8.3], [2.31, 4.77, 3.79], [7.78, 7.69, 1.26], [3.77, 4.53, 0.12], [7.07, 8.87, 9.37], [5.58, 8.61, 1.96], [9.58, 3.01, 2.15], [2.21, 9.04, 7.2], [1.94, 6.33, 6.1], [4.27, 6.04, 2.8], [6.46, 2.81, 6.54], [6.55, 10.61, 3.8], [10.42, 0.8, 3.77], [4.12, 8.05, 4.88], [1.25, 8.47, 4.68], [8.44, 0.48, 6.38]]}}, "density": {"method": "The volume that VASP's r²SCAN+rVV10 gave after the learned potential's quench.", "known_error": "It was 4% from the measured density (root mean square) in 45 oxide glasses and dense films.", "g_per_cm3": 8.56}, "thermal_conductivity": {"method": "Calculated by the harmonic theory of Allen and Feldman, in r²SCAN+rVV10 without spin, by our plane-wave PAW DFT code. That relaxed the cell's atoms again at its volume, to 0.003 eV/Å, and found its force constants by perturbation theory, at 500 eV and Γ. They were interpolated to 4×4×4 wavevectors, with the long-ranged forces of the Born charges. A mode's diffusivity sums its couplings to the others by the heat flux, and we gave that sum's delta function a Gaussian's standard deviation of 1.1 meV, which is four spacings of the lower half of the modes. The modes have Bose–Einstein statistics, and the structure is frozen at every temperature. Anharmonicity, the long free paths of sound waves, any electrons' heat and a film's interfaces are left out.", "known_error": "It usually reads low, and it failed its check on films. For about 55 bulk oxide glasses at room temperature, it gave a median 0.8 of the measured value, and 0.65 to 1.1 for eight in ten. About a quarter of those were measured as diffusivities, which we multiplied by our own heat capacities. For 19 oxide and nitride films the median was 0.8 too, but that range was 0.5 to 1.6, and it predicted the changes between one laboratory's films no better than assuming none. In–Zn and In–Ga–Zn oxides read 0.45 to 0.75, and no oxide of Hf or Zr could be checked. Other temperatures are nearly unchecked, and the cold values can be much lower still, as Si₃N₄'s was at 100 K.", "at_300_k_w_per_m_k": 0.856, "along_x_y_and_z_at_300_k_w_per_m_k": [0.857, 0.859, 0.85], "by_temperature_w_per_m_k": {"100 K": 0.419, "150 K": 0.579, "200 K": 0.701, "250 K": 0.791, "300 K": 0.856, "400 K": 0.936, "500 K": 0.981, "600 K": 1.01}}, "dielectric_response": {"method": "Perturbation theory in r²SCAN+rVV10 by our DFT code, on a shifted 2×2×2 mesh, with the ions' part from the harmonic modes at Γ. One soft mode can dominate that part in a cell.", "known_error": "These weren't themselves checked against measurements. In 356 oxide cells both constants were a median 2% above those of a method in VASP, whose static constant erred by about 25% against measured oxides. That one was 1.6 to 1.8 times too high for five of nine films with much La or Zr, and only 0.4 to 0.6 of the four highest measured constants, those of Nb₂O₅, SrTa₂O₆, LaLuO₃ and a bismuth borate.", "electronic_dielectric_constant": 4.22, "static_dielectric_constant": 21.0, "mean_born_charges_e": {"Hf": 4.95, "La": 4.26, "Mg": 2.11, "O": -2.45}}, "run_times": ["r²SCAN+rVV10 relaxation, perturbation theory with a field and Allen–Feldman sums in our DFT code (103 atoms): 998 s on 16 vCPUs (AMD EPYC)."]}